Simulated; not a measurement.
{"formula": "K3NaTh2O6", "space_group": "C2/c", "property": "point defect", "of": {"defect": "Th on Na's site"}, "method": {"name": "DD-RSH-CAM supercell at one k-point, with the atoms held where r²SCAN left them after a search in PBEsol, and corrected for its size", "program": "VASP 6.6.1, with our DFT code for the band gap and the permittivities, and pydefect 0.10.1 for the correction"}, "notes": ["Charges from +3 to −3 were calculated, in a supercell of 72 atoms whose images lie 10.9 Å apart. There, at one mean-value k-point, away from Γ, VASP relaxed 30 defect structures with PBEsol, and then, with r²SCAN, the best at each charge that the defect held. A relaxation stops, often at its first step in the second functional, once it is predicted to gain under 4 meV more in the first or 8 meV in the second, and that gain is counted. One that runs out of steps may have up to 50 meV left. The size correction (after Kumagai and Oba) uses a static permittivity of 8.9 to 14.8 by axis.", "Each charge's spin was chosen at a k-point that splits degenerate levels, and in PBEsol unless another came close there, so a higher one may be the true one. Only the nearest neighbours are listed, so longer bonds may be left out.", "The remaining notes are on the crystal's structure and ground state.", "The gap in r²SCAN is typically 20 to 30% too narrow, by our tests.", "With spin–orbit coupling a gap in r²SCAN is usually too narrow, so it needn't be nearer the real one than the gap without."], "caution": "Some of these results are doubtful; see the notes after them.", "values": {"host_band_gap_eV": 7.06, "stable_charges": [3, 2, 0, -1, -2], "further_charges_may_be_stable": true, "transition_levels": [{"charges": "+3/+2", "above_valence_band_eV": 5.56, "below_conduction_band_eV": 1.5}, {"charges": "+2/0", "above_valence_band_eV": 6.23, "below_conduction_band_eV": 0.83}, {"charges": "0/-1", "above_valence_band_eV": 6.75, "below_conduction_band_eV": 0.3}, {"charges": "-1/-2", "above_valence_band_eV": 6.97, "below_conduction_band_eV": 0.09}]}, "structure": {"cell": {"a": 6.292, "b": 10.904, "c": 12.613, "beta": 99.54}, "sites": [["K", "4c", 0.25, 0.25, 0], ["K", "8f", 0.2326, 0.0776, 0.4998], ["Na", "4e", 0, 0.9164, 0.25], ["Th", "4e", 0, 0.2506, 0.25], ["Th", "4e", 0, 0.5833, 0.25], ["O", "8f", 0.0991, 0.4166, 0.1517], ["O", "8f", 0.151, 0.2671, 0.6521], ["O", "8f", 0.1503, 0.0995, 0.1527]], "relaxed_in": "r²SCAN", "starting_structure": "a measured one from the Crystallography Open Database"}, "ground_state": {"method": "r²SCAN", "program": "our DFT code", "energy_above_hull_meV_per_atom": 3, "magnetic_order": "none"}, "notes_on_the_results": {"notes": ["VASP then ran DD-RSH-CAM on seven of the defect's structures and on the perfect cell, with the atoms held. Those are the states that were stable in r²SCAN or might become so, with any other spin that lay lowest in PBEsol but that neither of the two could hold, and the hybrid hasn't tested any other charge. The valence-band top is the perfect cell's highest level, moved by r²SCAN's step from its k-point to the true top, and the gap of 7.1 eV is DD-RSH-CAM's by our DFT code. These values leave out spin–orbit coupling, which narrows the ground state's gap by 0.22 eV. DD-RSH-CAM's share of exact exchange falls from 100% at short range to 31% at long range, which is the inverse of the crystal's electronic permittivity, and is half way between at 0.4 Å. Where a band edge is made of f levels, DD-RSH-CAM's gap can be far too wide. In our tests of CeO₂ and ThO₂, whose f shells are empty, it is 5.0 and 7.3 eV, where HSE06 gives 3.6 and 6.1.", "As the Fermi level rises through the gap, the defect's charge goes from +3 to +2, then 0, then −1, then −2. (+3/+2) lies 5.56 eV above the valence-band top and 1.50 eV below the conduction-band bottom. (+2/0) lies 6.23 eV above the valence-band top and 0.83 eV below the conduction-band bottom. It takes more than one electron at once, but there the charge +1 lies 0.06 eV higher, so near that a negative U isn't shown. (0/−1) lies 6.75 eV above the valence-band top and 0.30 eV below the conduction-band bottom. (−1/−2) lies 6.97 eV above the valence-band top and 0.09 eV below the conduction-band bottom.", "Counting from the valence-band top, the study from r²SCAN's energies, in HSE06's gap of 5.3 eV, has (+3/+2) at 4.20 eV; (+2/+1) at 4.63 eV; (+1/0) at 4.75 eV; (0/−1) at 5.22 eV. That puts (+3/+2) 1.07 eV, (+2/+1) 0.63 eV, (+1/0) 0.51 eV and (0/−1) 0.05 eV below HSE06's conduction-band bottom.", "At a charge of +3, it has 6 O at 2.33 Å, where Na had 6 O at 2.61 Å. At a charge of +2, with one unpaired electron and 54% of the atoms' spin on one Th, it has 6 O at 2.40 Å, where Na had 6 O at 2.61 Å. At a charge of 0, with three unpaired electrons and 53% of the atoms' spin on one Th, it has 6 O at 2.53 to 2.64 Å, where Na had 6 O at 2.61 Å. At a charge of −1, with two unpaired electrons and 56% of the atoms' spin on one Th, it has 6 O at 2.61 to 2.67 Å, where Na had 6 O at 2.61 Å. At a charge of −2, with one unpaired electron and 60% of the atoms' spin on one Th, it has 6 O at 2.71 to 2.74 Å, where Na had 6 O at 2.61 Å.", "Where Th has a partly filled d or f shell, its levels are less sure, since its structures and spins come from semilocal functionals, and a hybrid too can misplace such a shell. That near the conduction-band bottom, and at so high a charge, (−1/−2) may not lie in the gap at all, given the error of the correction for the cell's size.", "The charge −1 is stable by only 0.11 eV, which is within this method's error, so it may not be stable at all."], "on_the_method": {"known_error": "This sort of defect wasn't checked systematically, but donors' levels deeper than 0.1 eV were 0.4 eV from measured ones on average, and anion vacancies' 0.2 eV."}}, "run_times": {"this_property": ["Our DFT code, r²SCAN DFPT permittivity and Born charges with their ground state (24 atoms, 30 k-points, further k-points of its own for the field's response): 28 s on 16 vCPUs (AMD EPYC).", "Our DFT code, RPA@r²SCAN dielectric matrix at one q-point with its ground state (24 atoms, 3 k-points, 1,780 empty bands, 150 eV screening cutoff): 1.7 min on 16 vCPUs (Intel Xeon).", "Our DFT code, DD-RSH-CAM single point (24 atoms, 12 k-points): 1.7 min on 16 vCPUs (Intel Xeon).", "Our DFT code, DD-RSH-CAM's screened stand-in single point with band energies (24 atoms, 12 k-points, bands at 1 k-point): 2.5 min on 16 vCPUs (Intel Xeon).", "Our DFT code, r²SCAN single point (24 atoms, 30 k-points): 11 s on 4 vCPUs (AMD EPYC).", "Our DFT code, HSE06 single point with band energies (24 atoms, 12 k-points, bands at 1 k-point): 1.8 min on 16 vCPUs (Intel Xeon).", "Our DFT code, r²SCAN single point with band energies (24 atoms, 50 k-points, bands at 4 k-points): 15 s on 16 vCPUs (Intel Xeon).", "Our DFT code, r²SCAN DFPT Γ-point phonons, permittivity and Born charges with their ground state (24 atoms, 30 k-points, further k-points of its own for the field's response): 64 s on 16 vCPUs (AMD EPYC).", "pydefect, finite-size charge corrections, 39 runs: 1 to 3 s each on 4 vCPUs, summing to 91 s.", "Its runs, timed or not, include those on the perfect crystal, and the semilocal search for the defect's structures."]}}